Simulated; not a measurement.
{"step": "Pt(MeCp)(CH3)3* + H* → Pt(CH3)3* + MeCpH*", "abbreviations": {"MeCpH": "1-methylcyclopentadiene, C6H8", "MeCp": "methylcyclopentadienyl, C6H7"}, "face": "Pt(111)", "about": "Part of a network of reactions for the thermal atomic layer deposition of Pt on itself. The slab was cut from the crystal at rev-vdW-DF2's lattice (a = 3.954 Å), and is 6.8 Å thick, with its lowest 50% of atoms held. In rev-vdW-DF2's tests of this slab with Cl, CO and an adatom, a finer k-mesh than the energies' moved an energy of adsorption by up to 0.02 eV (1.5%), a wider cell (where the site was the same) by 0.03 eV (1.7%), and more held layers by 0.04 eV (2.7%), where the percentages are of those energies' mean size.", "method": "Plane-wave PAW DFT in our DFT code. rev-vdW-DF2 made the structures and vibrations, from starts that learned potentials proposed, and r²SCAN+rVV10, optB88-vdW and RPBE are single points on those structures. optB88-vdW is close kin to rev-vdW-DF2, so their agreement shows little, and RPBE has no dispersion, so it binds large fragments too weakly. A star marks what is adsorbed. Each fragment is alone in its cell on a clean face, where a film that grows is crowded and rough. Energies are electronic, with no zero-point energy unless they say so. The slab is Pt100, with its lowest 50 atoms held, in a cell of 1.69 nm² by 27.5 Å, with a dipole correction. Its k-mesh is 2×2 shifted for structures and 2×2 shifted for energies, which are extrapolated from a Gaussian smearing of 0.2 eV. Each energy had a search for lower electronic states. rev-vdW-DF2's also tested for a magnet, and the other methods have spin only where it found one. Wavenumbers are with the slab held still, so by the reduced mass the stretch of a bond to one of its atoms is too low, by up to about half where that atom is much the lighter. Reactants and products are each at their lowest found, and apart, from runs that aren't among those timed here. For a metal complex that any cycle doses, a whole silane, H2, O2, O3 and N2O, that is only among the forms in which it lands from the gas. Atoms count as bonded within 1.22 times the sum of their covalent radii plus 0.1 Å, and hollows of different stacking aren't told apart.", "search": "The learned potential PET-MAD began 64 scans, and refined the lowest. Another learned potential climbed from 32 copies of the lowest tops. DFT tried 4 of the lowest paths, and a lower one may exist. Moves between sites and conformers are taken to be faster than the step. One calculator jumped between all these structures, which is the likely cause of any warning on its trajectory's energy.", "known_errors": ["Against 15 barriers of small molecules on Ru, Rh, Ir and NiAl, derived from measurements (three are those of functionals that match molecular beams, one of them RPBE), the mean absolute error was 0.41 eV (46% of the mean size) in rev-vdW-DF2, 0.50 (55%) in r²SCAN+rVV10, 0.35 (39%) in optB88-vdW and 0.16 (18%) in RPBE. On average rev-vdW-DF2 put the 7 from the gas 0.56 eV (77%) too low, the 5 splittings on the surface 0.29 eV (31%) too low and the 3 recombinations 0.28 eV (22%) too high. In rev-vdW-DF2, 29 differences between them of over 0.2 eV (0.87 on average) were 58% off, and 86% had the right sign. So rev-vdW-DF2 missed our pass mark (0.2 eV and 25%, with differences under 50% off and 85% right in sign). RPBE met it. Trends between faces are barely tested. No measured case had a halogen, a precursor or a large ligand, or was on Mo or a silicide.", "In all 26 whole reactions that were checked against tabulated enthalpies (of metal halides, carbonyls and RuO₄), all four methods put the way from the gaseous precursor to the film too far uphill, by a mean 1.6 to 1.9 eV a molecule (47% to 57% of the mean size). Their spread doesn't show this error, and how it's shared among the steps is unknown.", "A random 162 steps were searched again on PET-MAD alone, about three times as hard and from another seed. In rev-vdW-DF2 its top was over 0.1 eV lower (about 14% of a typical barrier) in 24, and that much higher in 11. Only 10 of the lower ones were converged saddles that lead to the products, and those were at most 0.5 eV lower.", "As a test of the program alone, VASP made r²SCAN+rVV10 single points on the same structures for 1099 steps of smaller fragments without spin. Its barriers differed from our DFT code's by a mean 0.004 eV (0.6% of their mean size), and by at most 0.03."], "outcome": "On the lowest proposed path DFT couldn't converge this step's saddle, so the barrier is only an estimate, which may be too high or too low. The top is no stationary point: DFT relaxed it with its reacting coordinates held where PET-MAD's path was highest, and with springs on any other bond within the adsorbate that was about to part. Its distances from the slab were held too, as a first relaxation slid away from that point or was otherwise unsound. ", "reaction_energy_eV": {"rev-vdW-DF2": -2.1, "r²SCAN+rVV10": -2.27, "optB88-vdW": -2.15, "RPBE": -1.64, "range": "0.63 eV, 31% of their mean size (0.17 eV without RPBE)", "signs": "agree"}, "in_rev-vdW-DF2": {"apart": {"Pt(MeCp)(CH3)3*": "C to 1 Pt (×3)", "H*": "H to 3 Pt", "Pt(CH3)3*": "Pt to 3 Pt", "MeCpH*": "C to 1 Pt (×4)"}, "at_the_top": {"bonds_to_the_slab_Å": {"C18–Pt(s)": [2.31], "C19–Pt(s)": [2.12], "C21–Pt(s)": [2.18], "C23–Pt(s)": [2.19], "C25–Pt(s)": [2.19], "H27–Pt(s)": [1.77, 1.9, 1.96]}, "own_bonds_Å": {"Pt1–C2": 2.02, "Pt1–C6": 2.02, "Pt1–C10": 2.05, "C14–C18": 1.5, "C18–C19": 1.5, "C19–C21": 1.5, "C21–C23": 1.46, "C18–C25": 1.44, "C23–C25": 1.48}, "bader_charge_e": 0.49, "bader_charges_e": {"Pt1": 0.4, "C2": -0.06, "C6": -0.06, "C10": -0.08, "C14": 0.03, "C18": -0.03, "C19": -0.04, "C21": -0.14, "C23": -0.12, "C25": -0.06}, "work_function_eV": {"clean": 5.94, "with_it": 3.93}, "d_band_centre_of_the_bonded_atoms_when_clean_eV": -2.17, "largest_move_of_a_slab_atom_Å": 0.18, "wavenumbers_cm-1": "18i 14 28 44 47 57 91 93 116 128 136 140 162 173 185 196 225 282 297 317 362 392 494 550 554 570 602 626 716 733 759 787 796 803 808 821 834 837 839 854 893 923 955 969 991 999 1130 1167 1181 1192 1215 1228 1249 1261 1273 1342 1353 1370 1382 1384 1391 1408 1410 1417 1418 2838 2853 2889 2894 2923 2927 2940 2960 3015 3018 3019 3033 3039 3042 3048 3084"}}, "notes": ["Pt(MeCp)(CH3)3* is taken as it lands from the gas, with no full bond from its Pt to the slab. A form with one may be much lower, and may be the one in which it lands on another face.", "Whatever has over nine atoms other than H is in a wider cell than the rest. Each energy is taken against its own cell's clean slab."], "run_times": ["a search for a fragment's poses with the learned potential PET-MAD (126 atoms): 1,282 s on 16 vCPUs (Intel Xeon).", "a search for a step's saddles with the learned potential PET-MAD (127 atoms): 7,382 s on 16 vCPUs (Intel Xeon).", "rev-vdW-DF2 search for a saddle and its ends in our DFT code, with the learned potential PET-MAD choosing the steps (127 atoms): 34,381 s on 16 vCPUs (Intel Xeon).", "rev-vdW-DF2 relaxation of a slab in our DFT code (100 atoms): 124 s on 16 vCPUs (Intel Xeon).", "rev-vdW-DF2 single point on a slab in our DFT code, with a search for lower electronic states, 3 runs (100 to 127 atoms): 143 to 1,204 s each on 16 vCPUs (AMD EPYC, Intel Xeon).", "r²SCAN+rVV10 single point on a slab in our DFT code, with a search for lower electronic states, 2 runs (100 to 127 atoms): 306 to 1,118 s each on 16 vCPUs (AMD EPYC, Intel Xeon).", "optB88-vdW single point on a slab in our DFT code, with a search for lower electronic states, 2 runs (100 to 127 atoms): 60 to 166 s each on 16 vCPUs (AMD EPYC, Intel Xeon).", "RPBE single point on a slab in our DFT code, with a search for lower electronic states, 2 runs (100 to 127 atoms): 92 to 179 s each on 16 vCPUs (Intel Xeon).", "searches for saddles and their ends with a learned potential, and not DFT (127 atoms): 29 s on one shared H100.", "rev-vdW-DF2 relaxation of a held top in our DFT code, with the learned potential PET-MAD choosing the steps (127 atoms): 777 s on 16 vCPUs (Intel Xeon).", "rev-vdW-DF2 force constants of an adsorbate by finite differences in our DFT code, 5 runs (127 atoms): 938 to 2,529 s each on 16 vCPUs (AMD EPYC, Intel Xeon)."]}